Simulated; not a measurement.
{"formula": "ScZrAl2", "space_group": "P4/mmm", "property": "Bader charges", "method": {"name": "r²SCAN, with Bader's analysis of the density", "program": "our DFT code", "known_error": "In our tests on over 100 crystals, our DFT code's and VASP's mean charges of an element differed by 0.01 e in the median, and by about 0.3 e at most, in perchlorates, where our DFT code's match a calculation with all the electrons."}, "notes": ["A Bader charge is not an oxidation state: in a salt it's usually smaller, and in an alloy it also counts how the atoms share the space.", "Our own script averages the atoms' charges, and gives any maximum of the density on a bond between two like atoms of a non-metal or metalloid to those atoms.", "Electrons between the atoms, as in an electride, count as an atom's unless the density has a maximum there."], "caution": "The crystal's structure or ground state is in some doubt; see the notes after the results.", "structure": {"cell": {"a": 3.035, "c": 8.38}, "sites": [["Sc", "1a", 0, 0, 0], ["Zr", "1b", 0, 0, 0.5], ["Al", "2h", 0.5, 0.5, 0.2511]], "relaxed_in": "r²SCAN", "starting_structure": "a calculated one from the Alexandria database"}, "values": {"mean_charges_e": {"Sc": 1.24, "Zr": 0.78, "Al": -1.01}, "mean_basin_volumes_Å3": {"Sc": 12.9, "Zr": 17.6, "Al": 23.4}}, "ground_state": {"method": "r²SCAN", "program": "our DFT code", "energy_above_hull_meV_per_atom": 39, "magnetic_order": "antiferromagnetic", "kind_of_order_is_decided_in_this_method": false}, "notes_on_the_results": {"notes": ["The remaining notes are on the crystal's structure and ground state.", "The magnetic order is undecided, since the lowest states are too close to rank with confidence. DFT often gives a metal weak moments that the real one lacks, so this one's may not be real."]}, "run_times": {"this_property": ["Our DFT code, r²SCAN single point with Bader charges (8 atoms, 1,352 k-points, spin-polarised): 38 s on 16 vCPUs (AMD EPYC)."]}}